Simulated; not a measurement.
{"formula": "Ba3MgGa3", "space_group": "P6_3/mmc", "property": "plasma frequency and Fermi velocity", "method": {"name": "r²SCAN", "program": "The DFT code and BoltzTraP2 26.3.1", "known_error": "In our tests on 28 metals, its plasma frequencies missed the measured ones by 13% in the median and were mostly too high, most of all in the magnets Fe and FeSn, at 1.7 and 2.6 times the measured."}, "notes": ["BoltzTraP2 interpolated the bands from 219 irreducible k-points. The sums over the Fermi surface are at 300 K, without spin–orbit coupling. The plasma frequency is Drude's, unscreened. All electrons are taken to have one mean free path λ, which isn't calculated. Correlations that make electrons heavier are left out.", "These are the figures of the magnetic order that is given, and can change much with that order."], "caution": "The crystal's structure or ground state is in some doubt; see the notes after the results.", "structure": {"cell": {"a": 5.782, "c": 16.329}, "sites": [["Ba", "2b", 0, 0, 0.25], ["Ba", "4f", "1/3", "2/3", 0.602], ["Mg", "2a", 0, 0, 0], ["Ga", "2c", "1/3", "2/3", 0.25], ["Ga", "4f", "1/3", "2/3", 0.1016]], "relaxed_in": "r²SCAN", "starting_structure": "a calculated one from the Alexandria database"}, "values": {"plasma_frequency_eV": 1.62, "rms_fermi_velocity_1e5_m_per_s": 2.77, "resistivity_times_mean_free_path_1e-16_ohm_m2": 57.0, "lowest_plasma_frequency_eV": 1.46, "highest_plasma_frequency_eV": 1.9, "resistivity_times_mean_free_path_along_best_axis_1e-16_ohm_m2": 41.1, "resistivity_times_mean_free_path_along_worst_axis_1e-16_ohm_m2": 70.6, "spin_polarisation_of_current_percent": -21}, "ground_state": {"method": "r²SCAN", "program": "dft", "energy_above_hull_meV_per_atom": 85, "magnetic_order": "ferromagnetic"}, "notes_on_the_results": {"notes": ["The plasma frequency is 1.46 eV in the ab plane and 1.90 along c, with a root mean square of 1.62.", "The resistivity times λ is 70.6 × 10⁻¹⁶ Ω m² in the ab plane and 41.1 along c, with a harmonic mean of 57.0.", "The mean plasma frequency is 1.02 eV for the majority spin and 1.26 eV for the minority spin, which add in squares. In these sums the two spins have 0.27 and 0.17 states per eV and atom, with root-mean-square velocities of 2.24 and 3.43 × 10⁵ m/s. With one relaxation time, the current's spin polarisation is 21%, in favour of the minority spin.", "The remaining notes are on the crystal's structure and ground state.", "The crystal's relaxation moved far from the starting structure.", "The crystal's relaxation began in space group Cmcm with 14 atoms in the primitive cell, and ended within 0.03 Å of the higher symmetry of space group P6_3/mmc.", "DFT often gives a metal weak moments that the real one lacks, so this one's may not be real."]}, "run_times": {"this_property": ["r²SCAN single point with band energies, 5 runs (14 atoms, 225 k-points, spin-polarised): from 21 s (bands at 42 k-points) to 3.1 min (bands at 320 k-points) on 16 vCPUs, summing to 7.7 min.", "BoltzTraP2, band interpolation and Boltzmann transport, 3 runs (14 atoms, 13 bands): from 3 s (111 irreducible k-points) to 4 s (219 irreducible k-points) on 4 vCPUs, summing to 11 s.", "Together these used 2.1 vCPU-hours."]}}